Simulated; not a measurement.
{"formula": "C12H12N4O7", "space_group": "P2_1", "property": "spin–orbit splittings at the band edges", "method": {"name": "r²SCAN with spin–orbit coupling", "program": "dft", "known_error": "In our tests on 11 semiconductors with no atom heavier than tellurium, r²SCAN's split-off energies were typically 5% under the measured ones (in Carrier and Wei, arXiv:cond-mat/0403409), while its gaps are usually too narrow, and its spin splittings have had only one test against measurement (Sakano et al., arXiv:1205.3005)."}, "notes": ["The bands, and so the gap, were made self-consistent with spin–orbit coupling, with no atom moved.", "Coordinates of k are in the reciprocal axes of the conventional cell.", "The remaining notes are on the crystal's structure and ground state.", "In a crystal of molecules, the gap in r²SCAN+rVV10 was typically 35 to 45% narrower than by G₀W₀ in our tests."], "caution": "The crystal's structure or ground state is in some doubt; see the notes after the results.", "values": {"r²SCAN_gap_without_the_coupling_eV": 2.3, "r²SCAN_gap_with_the_coupling_eV": 2.3, "valence_top_at": "zone-boundary point k = (0.5, 0, −0.5)", "conduction_bottom_at": "zone-boundary point k = (0.5, 0, 0)", "valence_spin_splitting_meV": 0, "valence_spin_splitting_coefficient_α_eV_Å": "under 0.05", "conduction_spin_splitting_meV": 0, "conduction_spin_splitting_coefficient_α_eV_Å": "under 0.05"}, "structure": {"cell": {"a": 7.54, "b": 6.126, "c": 13.946, "beta": 92.6}, "sites": [["C", "2a", 0.0309, 0, 0.1874], ["C", "2a", 0.0329, 0.8957, 0.2801], ["C", "2a", 0.1109, 0.1993, 0.1722], ["C", "2a", 0.1321, 0.012, 0.3554], ["C", "2a", 0.1571, 0.9149, 0.4519], ["C", "2a", 0.1955, 0.3056, 0.249], ["C", "2a", 0.2073, 0.2125, 0.3401], ["C", "2a", 0.3652, 0.761, 0.8394], ["C", "2a", 0.3624, 0.6184, 0.6916], ["C", "2a", 0.3866, 0.8072, 0.9437], ["C", "2a", 0.3809, 0.4861, 0.6037], ["C", "2a", 0.4171, 0.5799, 0.7868], ["H", "2a", -0.0156, 0.1853, 0.5983], ["H", "2a", 0.1048, 0.2719, 0.1013], ["H", "2a", 0.2191, 0.0441, 0.7882], ["H", "2a", 0.2483, 0.9025, 0.6263], ["H", "2a", 0.2771, 0.296, 0.3989], ["H", "2a", 0.3284, 0.6766, 0.9852], ["H", "2a", 0.2516, 0.4294, 0.5757], ["H", "2a", 0.3225, 0.9599, 0.9619], ["H", "2a", 0.4402, 0.5813, 0.5472], ["H", "2a", 0.4868, 0.4374, 0.814], ["H", "2a", 0.5277, 0.8164, 0.9653], ["H", "2a", 0.4635, 0.3446, 0.62], ["O", "2a", 0.0149, 0.4648, 0.9755], ["O", "2a", 0.0403, 0.2138, 0.7033], ["O", "2a", 0.0801, 0.7256, 0.4656], ["O", "2a", 0.1661, 0.2546, 0.8856], ["O", "2a", 0.2456, 1.0046, 0.5168], ["O", "2a", 0.272, 0.593, 0.1529], ["O", "2a", 0.3634, 0.5965, 0.3025], ["N", "2a", 0.0544, 0.3987, 0.8961], ["N", "2a", 0.2847, 0.9001, 0.777], ["N", "2a", 0.2802, 0.8127, 0.6885], ["N", "2a", 0.2817, 0.5111, 0.2337]], "relaxed_in": "r²SCAN+rVV10", "starting_structure": "a measured one from the Crystallography Open Database"}, "ground_state": {"method": "r²SCAN+rVV10", "program": "dft", "energy_above_hull_meV_per_atom": 376, "magnetic_order": "none"}, "notes_on_the_results": {"notes": ["Without the coupling, neither edge is a threefold level that lies clear of the other bands, so no split-off energy is given.", "Spins at the valence edge: the band's two branches lie within 1 meV of each other. Near the zone-boundary point k = (0.5, 0, −0.5) they have no splitting that is linear in k, or one with a coefficient under 0.05 eV Å.", "Spins at the conduction edge: the band's two branches lie within 1 meV of each other. Near the zone-boundary point k = (0.5, 0, 0) they have no splitting that is linear in k, or one with a coefficient under 0.05 eV Å.", "The remaining notes are on the crystal's structure and ground state.", "Its volume ends 8% smaller and its cell's a ends 7% shorter than in the measured structure from which it began. The calculation leaves out thermal and zero-point expansion."]}, "run_times": {"this_property": ["r²SCAN single point, 2 runs (70 atoms): 24 s (18 k-points) and 50 s (60 k-points) on 16 vCPUs (Intel Xeon).", "r²SCAN single point with band energies, 2 runs (70 atoms, 18 k-points): 31 s (bands at 19 k-points) and 47 s (bands at 46 k-points) on 16 vCPUs (Intel Xeon).", "r²SCAN+SOC single point with band energies (70 atoms, 18 k-points, with a search for the band edges over many further k-points): 5.2 min on 16 vCPUs (Intel Xeon).", "Together these used 2.0 vCPU-hours."]}}